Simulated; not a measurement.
{"formula": "PtAu5Zn6", "space_group": "Immm", "property": "electric field gradients and quadrupole couplings", "method": {"name": "r²SCAN", "program": "dft", "known_error": "In our tests on 74 crystals, 83 quadrupole couplings of various elements lay typically 10% from the measured ones, and within 25% four times in five, though small ones can be far off."}, "notes": ["Spin–orbit coupling is left out, which can move the gradients at and beside Pt and Au. In our tests it moved some heavy elements' by next to nothing, and Bi's in Bi₂Se₃ by over half."], "caution": "Some of these results are doubtful; see the notes after them.", "structure": {"cell": {"a": 4.479, "b": 6.124, "c": 13.46}, "sites": [["Pt", "2a", 0, 0, 0], ["Au", "2d", 0.5, 0, 0.5], ["Au", "4i", 0, 0, 0.3352], ["Au", "4j", 0.5, 0, 0.1739], ["Zn", "4h", 0, 0.2643, 0.5], ["Zn", "8l", 0, 0.2431, 0.1619]], "relaxed_in": "r²SCAN", "starting_structure": "a calculated one from the Alexandria database"}, "values": {"sites": null}, "ground_state": {"method": "r²SCAN", "program": "dft", "energy_above_hull_meV_per_atom": 18, "magnetic_order": "none"}, "notes_on_the_results": {"notes": ["The gradients are for atoms at rest. Vzz is the tensor's principal value of largest size, in 10²¹ V/m², and η its asymmetry. C_Q is the size of eQVzz/h, for ¹⁹⁷Au, which has spin 3/2 and Q = +547 mb (Stone, IAEA, INDC(NDS)-0833, 2021). A site's number counts its element's sites in the structure's order. None is given as a value, since a gradient at Au didn't settle.", "At Au1, Vzz = −10.7 along b and η = 0.09, so ¹⁹⁷Au has C_Q = 142 MHz and its NQR line at 71.1 MHz. A coarser mesh of k-points changes it by 5%.", "At Au2, Vzz = +2.32 along c and η = 0.83, so ¹⁹⁷Au has C_Q = 30.7 MHz and its NQR line at 17.0 MHz. A coarser mesh of k-points changes it by 20%.", "The gradient at Au3 didn't settle, since its Vzz of about +0.55 changes by 0.28 on a coarser mesh of k-points.", "By Löwdin's projections, Au1's d orbitals hold 9.79 electrons, and dxy + dx²−y² − (dxz + dyz)/2 − dz² is +0.01, with z along the axis of Vzz; Au2's d orbitals hold 9.79 electrons, and dxy + dx²−y² − (dxz + dyz)/2 − dz² is 0.00, with z along the axis of Vzz. These counts move charge from anions to cations, so they compare only between sites with like neighbours, and to about 0.03 electron. A positive imbalance makes Vzz more positive, but uneven p orbitals, which aren't counted, often outweigh it.", "Vzz at other sites: Pt −4.19, Zn1 −1.93 (with η = 0.85, so of unsure sign), Zn2 −1.87.", "At another element's site that isn't called unsure, a coarser mesh of k-points may change the gradient by up to a quarter, or by 0.04 × 10²¹ V/m² where it is small."]}, "run_times": {"this_property": ["r²SCAN single point with electric field gradients (12 atoms, 1,125 k-points, 800 eV cutoff): 54 s on 16 vCPUs (AMD EPYC).", "r²SCAN single point with electric field gradients (12 atoms, 480 k-points, 800 eV cutoff): 97 s on 4 vCPUs (AMD EPYC).", "r²SCAN single point (12 atoms, 480 k-points): 55 s on 4 vCPUs (AMD EPYC).", "Together these used 25 vCPU-minutes."]}}